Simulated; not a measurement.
{"formula": "C8H7O9Tb", "space_group": "P-1", "property": "Bader charges", "method": {"name": "r²SCAN+rVV10, with Bader's analysis of the density", "program": "our DFT code", "known_error": "In our tests on ten compounds of lanthanides with 4f in the core, our DFT code's charge on the lanthanide was 0.03 to 0.08 e higher than VASP's, and no other element's differed by more."}, "notes": ["Sites are numbered by element in the order of the structure's list, and are given only where an element's atoms differ by 0.05 e or more.", "A Bader charge is not an oxidation state: in a salt it's usually smaller, and in an alloy it also counts how the atoms share the space.", "Our own script averages the atoms' charges, and gives any maximum of the density on a bond between two like atoms of a non-metal or metalloid to those atoms.", "The remaining notes are on the crystal's structure and ground state.", "Tb is calculated as trivalent, with its 4f electrons held in the core, so their moment and levels are left out. Its PAW file is pslibrary's, regenerated with an added f projector that was set by agreement with VASP.", "Tb's filled 4f level can really lie above the anions' bands, and narrow the gap greatly.", "The gap in r²SCAN+rVV10 is usually too narrow, unless a real 4f level lies inside it."], "structure": {"cell": {"a": 6.96, "b": 7.861, "c": 9.117, "alpha": 68.09, "beta": 86.18, "gamma": 83.62}, "sites": [["Tb", "2i", 0.2426, 0.0097, 0.3667], ["H", "2i", 0.0481, 0.6767, 0.2424], ["H", "2i", 0.2366, 0.7005, 0.0349], ["H", "2i", 0.2553, 0.4669, 0.8983], ["H", "2i", 0.3278, 0.0824, 0.8646], ["H", "2i", 0.3628, 0.4377, 0.581], ["H", "2i", 0.4165, 0.3533, 0.1753], ["H", "2i", 0.5703, 0.2254, 0.2878], ["C", "2i", 0.035, 0.2014, 1.0016], ["C", "2i", 0.0805, 0.2912, 0.828], ["C", "2i", 0.1162, 0.6499, 0.6915], ["C", "2i", 0.202, 0.4591, 0.7909], ["C", "2i", 0.2291, 0.1196, 0.6408], ["C", "2i", 0.2533, 0.1928, 0.7672], ["C", "2i", 0.3605, 0.3704, 0.7098], ["C", "2i", 0.4365, 0.6662, 0.2326], ["O", "2i", 0.0601, 0.3048, 0.2949], ["O", "2i", 0.0677, 0.0841, 0.6105], ["O", "2i", 0.1405, 0.777, 0.9458], ["O", "2i", 0.165, 0.1141, 0.0931], ["O", "2i", 0.2384, 0.7524, 0.601], ["O", "2i", 0.3236, 0.7754, 0.2766], ["O", "2i", 0.38, 0.0982, 0.5609], ["O", "2i", 0.3903, 0.5942, 0.1389], ["O", "2i", 0.4632, 0.2231, 0.2242]], "relaxed_in": "r²SCAN+rVV10", "starting_structure": "a measured one from the Crystallography Open Database"}, "values": {"mean_charges_e": {"Tb": 2.35, "H": 0.33, "C": 0.86, "O": -1.28}, "charges_of_unlike_sites_e": {"H1": 0.11, "H2": 0.66, "H3": 0.08, "H4": 0.1, "H5": 0.06, "H6": 0.64, "H7": 0.63, "C1": 1.68, "C2": 0.0, "C3": 1.74, "C4": 0.0, "C5": 1.7, "C6": 0.01, "C7": 0.02, "C8": 1.73, "O1": -1.28, "O2": -1.3, "O3": -1.24, "O4": -1.27, "O5": -1.3, "O6": -1.3, "O7": -1.29, "O8": -1.27, "O9": -1.26}, "mean_basin_volumes_Å3": {"Tb": 13.2, "H": 4.0, "C": 6.2, "O": 15.0}}, "ground_state": {"method": "r²SCAN+rVV10", "program": "our DFT code", "energy_above_hull_meV_per_atom": 125, "magnetic_order_without_4f_moments": "none"}, "notes_on_the_results": {"notes": ["The basins leave out 2% of the cell, where the density is under 0.001 electrons per bohr³."]}, "run_times": {"this_property": ["Our DFT code, r²SCAN+rVV10 single point with Bader charges (50 atoms, 96 k-points): 44 s on 16 vCPUs (AMD EPYC)."]}}